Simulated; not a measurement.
{"series": "The ions of Hf(MeCp)₂₋ₙ(OMe)ₙ, in the gas", "what_changes": "the number of MeCp ligands that OMe replaces, n", "about": "These values are gathered from the members' own records, and the series may have further members that aren't given here. A pair of members is compared in the methods that have both. The methods disagree on it if two put it in opposite orders, each by more than any stated margin, and it's otherwise too close to tell if one is within that margin. Signs are counted likewise. A percentage is null where the mean size is within the margin. Agreement between methods doesn't show that they're right.", "quantities": [{"quantity": "the vertical ionisation energy, in eV", "methods_and_checks": ["Single points in PySCF, in a triple-zeta basis with diffuse functions (quadruple zeta for CCSD(T)), on ωB97X-D3(BJ) structures, with a shared spin–orbit shift and, unless the value is vertical, zero-point energy. A member may never have been made. The check that follows covers only the members that are marked as within it. On 24 measured vertical ionisation energies of transition metals' compounds (d⁰ and d¹⁰ halides and oxides, metallocenes and two carbonyls), ωB97M-V is off by a mean of 0.22 eV (2.3%), which passes the limit of 5% that was set beforehand, as do its trends."], "members": [{"member": "Hf(MeCp)2", "note": "The singlet of Hf(MeCp)2 lies too close to its triplet to be sure of its spin.", "ωB97M-V": 5.22, "PBE0-D3(BJ)": 5.32, "r²SCAN-D4": 5.41, "B2GP-PLYP-D3(BJ)": 5.29}, {"member": "Hf(OMe)2", "ωB97M-V": 6.79, "PBE0-D3(BJ)": 6.52, "r²SCAN-D4": 6.34, "B2GP-PLYP-D3(BJ)": 6.6, "CCSD(T)": 6.77}], "agreement": {"margin": 0.05, "all methods": {"on_each_member's_sign": {"agree": 2, "disagree": 0}, "on_each_pair's_order": {"agree": 1, "disagree": 0}}, "PBE0-D3(BJ) against ωB97M-V": {"on_each_member's_sign": {"agree": 2, "disagree": 0}, "on_each_pair's_order": {"agree": 1, "disagree": 0}, "mean_difference": -0.085, "mean_absolute_difference_as_percent_of_the_mean_size": 3.1, "mean_absolute_difference_in_changes_between_members_as_percent_of_their_mean_size": 23.6}, "r²SCAN-D4 against ωB97M-V": {"on_each_member's_sign": {"agree": 2, "disagree": 0}, "on_each_pair's_order": {"agree": 1, "disagree": 0}, "mean_difference": -0.13, "mean_absolute_difference_as_percent_of_the_mean_size": 5.3, "mean_absolute_difference_in_changes_between_members_as_percent_of_their_mean_size": 40.8}, "B2GP-PLYP-D3(BJ) against ωB97M-V": {"on_each_member's_sign": {"agree": 2, "disagree": 0}, "on_each_pair's_order": {"agree": 1, "disagree": 0}, "mean_difference": -0.06, "mean_absolute_difference_as_percent_of_the_mean_size": 2.2, "mean_absolute_difference_in_changes_between_members_as_percent_of_their_mean_size": 16.6}}}, {"quantity": "the adiabatic ionisation energy, in eV", "methods_and_checks": ["Single points in PySCF, in a triple-zeta basis with diffuse functions (quadruple zeta for CCSD(T)), on ωB97X-D3(BJ) structures, with a shared spin–orbit shift and, unless the value is vertical, zero-point energy. A member may never have been made. Each ion has the lowest form that any start reached. Other isomers weren't searched for, and may lie lower. The check that follows covers only the members that are marked as within it. On 23 measured adiabatic ionisation energies of transition metals' compounds (small oxides, carbonyls, Cp compounds and three monofluorides), ωB97M-V is off by a mean of 0.22 eV (2.9%), which passes the limit of 5% that was set beforehand, as do its trends."], "members": [{"member": "Hf(MeCp)2", "note": "The singlet of Hf(MeCp)2 lies too close to its triplet to be sure of its spin.", "ωB97M-V": 5.05, "PBE0-D3(BJ)": 5.12, "r²SCAN-D4": 5.21, "B2GP-PLYP-D3(BJ)": 5.11}, {"member": "Hf(OMe)2", "ωB97M-V": 6.32, "PBE0-D3(BJ)": 6.01, "r²SCAN-D4": 5.74, "B2GP-PLYP-D3(BJ)": 6.15, "CCSD(T)": 6.35}], "agreement": {"margin": 0.05, "all methods": {"on_each_member's_sign": {"agree": 2, "disagree": 0}, "on_each_pair's_order": {"agree": 1, "disagree": 0}}, "PBE0-D3(BJ) against ωB97M-V": {"on_each_member's_sign": {"agree": 2, "disagree": 0}, "on_each_pair's_order": {"agree": 1, "disagree": 0}, "mean_difference": -0.12, "mean_absolute_difference_as_percent_of_the_mean_size": 3.3, "mean_absolute_difference_in_changes_between_members_as_percent_of_their_mean_size": 29.9}, "r²SCAN-D4 against ωB97M-V": {"on_each_member's_sign": {"agree": 2, "disagree": 0}, "on_each_pair's_order": {"agree": 1, "disagree": 0}, "mean_difference": -0.21, "mean_absolute_difference_as_percent_of_the_mean_size": 6.5, "mean_absolute_difference_in_changes_between_members_as_percent_of_their_mean_size": 58.3}, "B2GP-PLYP-D3(BJ) against ωB97M-V": {"on_each_member's_sign": {"agree": 2, "disagree": 0}, "on_each_pair's_order": {"agree": 1, "disagree": 0}, "mean_difference": -0.055, "mean_absolute_difference_as_percent_of_the_mean_size": 2.0, "mean_absolute_difference_in_changes_between_members_as_percent_of_their_mean_size": 18.1}}}, {"quantity": "the adiabatic electron affinity, in eV", "methods_and_checks": ["Single points in PySCF, in a triple-zeta basis with diffuse functions (quadruple zeta for CCSD(T)), on ωB97X-D3(BJ) structures, with a shared spin–orbit shift and, unless the value is vertical, zero-point energy. A member may never have been made. Each ion has the lowest form that any start reached. Other isomers weren't searched for, and may lie lower. The check that follows covers only the members that are marked as within it. On 36 measured adiabatic electron affinities of transition metals' compounds (mostly oxides and carbonyls, with only two halides), ωB97M-V is off by a mean of 0.20 eV (9.8%), which passes the limit of 12% that was set beforehand, as do its trends."], "members": [{"member": "Hf(MeCp)2", "note": "Hf(MeCp)2⁻ holds its electron so weakly that more diffuse functions might bind it markedly more. The singlet of Hf(MeCp)2 lies too close to its triplet to be sure of its spin.", "ωB97M-V": 0.1, "PBE0-D3(BJ)": 0.3, "r²SCAN-D4": 0.37, "B2GP-PLYP-D3(BJ)": 0.21}, {"member": "Hf(OMe)2", "ωB97M-V": 0.1, "PBE0-D3(BJ)": 0.26, "r²SCAN-D4": 0.49, "B2GP-PLYP-D3(BJ)": 0.1, "CCSD(T)": 0.12}], "agreement": {"margin": 0.05, "all methods": {"on_each_member's_sign": {"agree": 2, "disagree": 0}, "on_each_pair's_order": {"agree": 0, "disagree": 1}}, "PBE0-D3(BJ) against ωB97M-V": {"on_each_member's_sign": {"agree": 2, "disagree": 0}, "on_each_pair's_order": {"agree": 0, "disagree": 0, "too_close_to_tell": 1}, "mean_difference": 0.18, "mean_absolute_difference_as_percent_of_the_mean_size": 180.0, "mean_absolute_difference_in_changes_between_members_as_percent_of_their_mean_size": null}, "r²SCAN-D4 against ωB97M-V": {"on_each_member's_sign": {"agree": 2, "disagree": 0}, "on_each_pair's_order": {"agree": 0, "disagree": 0, "too_close_to_tell": 1}, "mean_difference": 0.33, "mean_absolute_difference_as_percent_of_the_mean_size": 330.0, "mean_absolute_difference_in_changes_between_members_as_percent_of_their_mean_size": null}, "B2GP-PLYP-D3(BJ) against ωB97M-V": {"on_each_member's_sign": {"agree": 2, "disagree": 0}, "on_each_pair's_order": {"agree": 0, "disagree": 0, "too_close_to_tell": 1}, "mean_difference": 0.055, "mean_absolute_difference_as_percent_of_the_mean_size": 55.0, "mean_absolute_difference_in_changes_between_members_as_percent_of_their_mean_size": null}}}, {"quantity": "the peak of the total cross section for ionisation by electrons, in Å²", "methods_and_checks": ["The binary-encounter-Bethe (BEB) model, on PySCF's Hartree–Fock orbitals with its threshold moved to DFT's ionisation energy, or on G₀W₀'s levels from ωB97X-D3(BJ). Both have core potentials beyond Ne. On 1 measured peak cross section of a transition metal's compound, BEB on Hartree–Fock's levels is off by 0.30 Å² (2.0%), but that is too few to judge."], "members": [{"member": "Hf(MeCp)2", "note": "The singlet of Hf(MeCp)2 lies too close to its triplet to be sure of its spin.", "BEB on Hartree–Fock's levels": 32.6, "BEB on G₀W₀'s levels": 37.5}, {"member": "Hf(OMe)2", "BEB on Hartree–Fock's levels": 13.6, "BEB on G₀W₀'s levels": 15.5}], "agreement": {"BEB on G₀W₀'s levels against BEB on Hartree–Fock's levels": {"on_each_member's_sign": {"agree": 2, "disagree": 0}, "on_each_pair's_order": {"agree": 1, "disagree": 0}, "mean_difference": 3.4, "mean_absolute_difference_as_percent_of_the_mean_size": 14.7, "mean_absolute_difference_in_changes_between_members_as_percent_of_their_mean_size": 15.8}}}, {"quantity": "the mean static electronic polarisability, in Å³", "methods_and_checks": ["ωB97M-V without its VV10 term, in PySCF, with all electrons in x2c-TZVPPall and diffuse functions. The polarisability is the electronic part alone, from the dipole in small static fields. The check that follows covers only the members that are marked as within it. On 16 measured polarisabilities (of hydrides, halides, three metallocenes and OsO4), ωB97M-V is off by a mean of 0.31 Å³ (3.6%), which passes the limit of 6% that was set beforehand, as do its trends."], "members": [{"member": "Hf(MeCp)2", "note": "The singlet of Hf(MeCp)2 lies too close to its triplet to be sure of its spin.", "ωB97M-V": 27.5}, {"member": "Hf(OMe)2", "ωB97M-V": 16.3}]}]}